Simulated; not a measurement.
{"material": "amorphous Al₂O₃", "defect": "I in place of O", "method": "These results are calculated by density functional theory, in the hybrid HSE06 unless a key names another functional. The film is modelled by 6 periodic cells, with no surface, which were chosen from 8 for a low energy and a wide gap. First the learned potential PET-MAD-S 1.6 quenched them from the melt at about 60 K/ps, with springs to keep hot anions from pairing. r²SCAN then aged each by keeping whichever of over 100 local disturbances lowered it, and r²SCAN+rVV10 relaxed it to zero stress. Plain r²SCAN then relaxed its atoms once more. Each site is a random O atom of a cell. The film only relaxes about the defect, and isn't melted or annealed with it, so an impurity that was there during growth may be bonded otherwise. Our plane-wave PAW DFT code relaxed each charge at fixed volume and spin, first in r²SCAN (500 eV) from distorted starts and from the neighbouring charges' structures, and then in HSE06 (450 eV) from the best of those, at the k-point (¼, ¼, ¼), with Γ too for the band edges. Spin–orbit coupling and zero-point motion are left out. Charged cells have Kumagai and Oba's correction, and vertical levels that of Gake et al., both in our own code, with the film's dielectric constants from perturbation theory in r²SCAN, at Γ in one to three of its cells.", "known_error": "In our tests, mostly on vacancies, H and main-group guests in oxides and nitrides, a site's thermodynamic level in HSE06 moved by 0.05 eV in VASP at the same structures (root mean square), by 0.2 in a cell four times as large, and by 0.2 with 60% more starts, which moved a mean of six sites by 0.1. Most hardly moved, and a few by 1 eV or more. Those starts moved HSE06's vertical levels by 0.4 eV, and formation energies in both HSE06 and r²SCAN by 0.2, apart from two sites in Si₃N₄. Where we compared them, HSE06's gaps of such cells lay from about 1.5 eV under measured ones (SiO₂ and AlN) to about 1 over (Nb₂O₅), so whether a level near an edge is in a real film's gap isn't settled.", "check_against_measurements": "In HSE06, eleven vertical levels in amorphous oxides were 0.9 eV from measured absorption, photoemission and detrapping energies (root mean square), which misses our bar of 0.6, though an absorption also has the attraction that these leave out. The error in a change was 1.2 eV, against 2.1 for predicting none. HSE06's thermodynamic levels in two silicate glasses failed against redox potentials in melts: under 80% of pairs were in order, and changes were worse than predicting none. A melt compensates each charge and these cells don't, and the errors follow the defect's charge, by about 1 eV for each unit.", "definitions": "A level is the Fermi level at which two relaxed charges are equal in energy, whatever barrier lies between them. A vertical level keeps the atoms of its first charge, and has no attraction between electron and hole. Each method's edges are its own highest filled and lowest empty levels of the same cell with nothing added. They can be tail states, and they and the film's own traps can lie on the miscoordinated atoms that a fast quench leaves. U is the level at which a charge gains an electron less that at which it loses one. It is given only at sites where every carrier is on or beside the defect, so its mean needn't be the difference of the mean levels. A carrier counts as spread if under about half of it lies in a sphere of 15 atoms' volume. So small a cell can't hold a shallow, hydrogen-like state. A state with no unpaired electron is spin-restricted. Each method has its own state of each charge, which is the lowest that it found, except that one with a spread carrier has to be 0.7 eV lower to count, and one with a carrier trapped elsewhere 0.5 eV. Charges that weren't tried can be lower, as the film itself can trap further carriers. A bond is any contact within 0.45 Å of the covalent radii's sum that no third atom bridges at over 80°. Formation energies have the Fermi level at the method's own valence edge, and exchange atoms with solid I₂ and O₂ molecules. They leave out what the glass itself gained, where undoing the defect shows a gain. An atom's spin or share is that in its Voronoi cell.", "charges_tried": ["+1", "0", "−1"], "site": "6 of 6", "place_angstrom": [4.92, 7.58, 6.72], "bonds_of_the_O_that_was_there_in_r2scan": "Al at 1.79, Al at 1.82, Al at 1.88 Å", "the_host_cells_atoms_by_number_of_bonds_in_r2scan": {"Al": {"4": 23, "5": 18, "6": 3}, "O": {"2": 2, "3": 60, "4": 4}}, "structure_before_relaxing_made_from_the_r2scan_host": {"lattice_angstrom": [[10.379, -0.126, -0.168], [-0.122, 10.994, 0.298], [-0.164, 0.294, 10.325]], "positions_angstrom": {"Al1": [9.37, 5.5, 9.98], "Al2": [4.65, 4.14, 8.92], "Al3": [6.24, 9.67, 0.53], "Al4": [5.31, 1.0, 8.33], "Al5": [2.15, 4.43, 6.67], "Al6": [9.16, 10.41, 7.39], "Al7": [10.15, 7.38, 1.06], "Al8": [6.72, 7.25, 6.27], "Al9": [5.57, 5.66, 3.26], "Al10": [0.75, 8.6, 6.04], "Al11": [1.83, 10.7, 7.97], "Al12": [3.55, 9.36, 9.43], "Al13": [1.16, 7.33, 8.89], "Al14": [2.05, 1.73, 5.33], "Al15": [7.47, 1.43, 6.8], "Al16": [10.28, 11.08, 3.56], "Al17": [8.65, 8.2, 3.78], "Al18": [3.04, 5.98, 4.01], "Al19": [3.95, 3.55, 1.84], "Al20": [4.0, 6.62, 7.93], "Al21": [2.92, 0.42, 2.65], "Al22": [7.67, 2.97, 0.29], "Al23": [0.22, 1.63, 0.87], "Al24": [8.01, 4.48, 5.14], "Al25": [8.55, 0.62, 9.44], "Al26": [1.61, 8.7, 3.57], "Al27": [1.1, 4.72, 2.21], "Al28": [7.91, 8.29, 9.04], "Al29": [9.87, 2.8, 3.22], "Al30": [7.86, 5.78, 2.03], "Al31": [0.35, 6.05, 4.68], "Al32": [4.38, 8.55, 2.34], "Al33": [7.7, 0.39, 2.15], "Al34": [0.78, 10.07, 10.88], "Al35": [10.03, 5.36, 7.37], "Al36": [4.69, 3.72, 5.64], "Al37": [6.99, 10.04, 4.84], "Al38": [2.98, 2.4, 10.17], "Al39": [3.97, 9.02, 6.15], "Al40": [5.11, 0.81, 4.88], "Al41": [5.52, 6.89, 0.17], "Al42": [7.06, 4.31, 7.69], "Al43": [6.58, 2.65, 3.2], "Al44": [0.52, 2.28, 8.1], "O45": [4.55, 5.19, 4.71], "O46": [7.18, 8.22, 4.81], "O47": [6.41, 8.48, 9.95], "O48": [0.77, 9.97, 4.61], "O49": [6.97, 5.53, 6.29], "O50": [1.69, 1.3, 7.05], "O51": [0.57, 3.09, 1.83], "O52": [8.92, 2.34, 10.09], "O53": [8.6, 4.95, 8.4], "O54": [5.81, 9.51, 2.21], "O55": [10.44, 4.52, 3.46], "O56": [5.61, 1.06, 6.58], "O57": [8.2, 3.13, 3.87], "O58": [7.76, 3.13, 6.46], "O59": [5.17, 9.98, 5.28], "O60": [2.89, 7.78, 8.69], "O61": [2.81, 4.63, 2.67], "O62": [3.76, 3.77, 0.11], "O63": [8.71, 7.18, 10.12], "O64": [7.9, 10.87, 6.22], "O65": [0.64, 3.85, 7.33], "O66": [8.39, 4.48, 0.94], "O67": [7.63, 10.67, 0.83], "O68": [3.2, 5.08, 7.87], "O69": [5.5, 3.97, 2.48], "O70": [1.29, 2.3, 9.73], "O71": [0.74, 8.18, -0.24], "O72": [1.93, 5.6, 5.42], "O73": [5.42, 2.56, 4.56], "O74": [4.33, 7.06, 3.25], "O75": [9.32, 1.2, 2.35], "O76": [6.41, 3.8, 9.38], "O77": [3.05, 9.62, 2.83], "O78": [6.94, 1.99, 1.59], "O79": [3.31, 0.85, 4.36], "O80": [7.06, 1.18, 8.53], "O81": [4.19, 8.06, 0.6], "O82": [9.46, 1.14, 7.66], "O83": [2.98, 3.16, 5.77], "O84": [8.5, 10.0, 3.59], "O85": [2.47, 8.45, 5.41], "O86": [6.21, 6.28, 1.62], "O87": [0.34, 5.85, 1.19], "O88": [2.14, 10.47, 9.74], "O89": [10.05, 7.63, 4.68], "O90": [1.61, 6.89, 3.4], "O91": [10.93, 8.78, 1.91], "O92": [3.58, 1.74, 1.61], "O93": [5.32, 3.91, 7.24], "O94": [10.02, 11.2, 10.48], "O95": [4.12, 2.17, 8.88], "O96": [3.39, 10.0, 7.56], "O97": [0.5, 5.73, 9.14], "O98": [4.87, 10.58, 9.69], "O99": [1.16, 11.48, 2.37], "O100": [6.63, 0.63, 3.67], "O101": [5.1, 6.08, 9.18], "O102": [7.79, 7.94, 7.4], "O103": [0.53, 7.24, 7.24], "O104": [0.4, 9.88, 7.29], "O105": [7.31, 5.49, 3.72], "O106": [0.53, 1.77, 4.43], "O107": [8.49, 9.93, 8.92], "O108": [8.81, 7.24, 2.33], "O109": [9.52, 5.26, 5.68], "I110": [4.92, 7.58, 6.72]}}, "gap_in_hse06_ev": 5.28, "gap_in_r2scan_ev": 4.16, "levels": [{"charges": "+1/0", "above_valence_edge_in_hse06_ev": 5.26, "below_conduction_edge_in_hse06_ev": 0.02, "above_valence_edge_in_r2scan_ev": 4.37, "notes_on_hse06": ["Here a carrier lies mainly on the film's atoms beyond the defect's first neighbours at charge 0, in a trap that the film has anyway or that the defect made."]}, {"charges": "0/−1", "above_valence_edge_in_hse06_ev": 3.81, "below_conduction_edge_in_hse06_ev": 1.47, "above_valence_edge_in_r2scan_ev": 3.07, "notes_on_hse06": ["Here a carrier lies mainly on the film's atoms beyond the defect's first neighbours at charge 0 and −1, in a trap that the film has anyway or that the defect made."]}, {"charges": "+1/−1", "above_valence_edge_in_hse06_ev": 4.54, "below_conduction_edge_in_hse06_ev": 0.74, "above_valence_edge_in_r2scan_ev": 3.72, "notes_on_hse06": ["Here a carrier lies mainly on the film's atoms beyond the defect's first neighbours at charge −1, in a trap that the film has anyway or that the defect made."]}], "states_in_hse06": [{"charge": "+1", "unpaired_electrons": 0, "lowest_of_the_charges_tried_at_fermi_levels": "below 4.54 eV", "formation_energy_in_r2scan_ev": 3.61, "correction_included_in_hse06_ev": 0.46, "bonds_of_the_added_I": "Al at 2.47 Å", "unpaired_electrons_tried_in_either_method": [0], "starts": {"HSE06": 1, "r²SCAN": 12}, "largest_force_ev_per_angstrom": 0.034, "relaxed_positions_of_atoms_that_moved_over_0.15_angstrom": {"Al1": [9.5, 5.42, 10.05], "Al2": [4.87, 4.2, 8.81], "Al5": [2.29, 4.3, 6.77], "Al6": [8.96, 10.13, 7.37], "Al8": [7.98, 7.22, 5.98], "Al10": [0.63, 8.48, 6.0], "Al11": [1.72, 10.6, 7.96], "Al13": [0.96, 7.5, 8.85], "Al17": [8.94, 8.46, 3.71], "Al19": [3.83, 3.63, 1.98], "Al20": [2.81, 5.74, 9.54], "Al24": [8.16, 4.36, 5.14], "Al30": [7.98, 5.84, 2.12], "Al31": [0.41, 5.91, 4.76], "Al35": [10.27, 5.17, 7.41], "Al38": [2.88, 2.57, 10.22], "Al39": [3.84, 9.18, 6.08], "Al42": [7.3, 4.33, 7.67], "Al44": [0.49, 2.13, 8.1], "O46": [7.43, 8.36, 4.74], "O48": [0.25, 9.54, 4.32], "O49": [7.47, 5.61, 6.37], "O53": [8.89, 4.84, 8.47], "O60": [2.65, 7.56, 9.22], "O61": [2.75, 4.65, 2.92], "O62": [3.02, 4.0, 0.42], "O63": [8.71, 7.02, 10.12], "O65": [0.79, 3.71, 7.43], "O66": [8.52, 4.48, 1.04], "O67": [7.49, 10.75, 0.76], "O68": [3.2, 4.7, 8.17], "O70": [1.27, 2.15, 9.72], "O71": [0.32, 8.34, -0.43], "O72": [2.01, 5.51, 5.56], "O76": [6.59, 4.03, 9.33], "O81": [4.35, 8.15, 0.65], "O84": [8.44, 10.18, 3.44], "O85": [2.32, 8.71, 5.33], "O86": [6.35, 6.38, 1.75], "O87": [0.5, 5.88, 1.17], "O89": [9.68, 7.33, 4.98], "O90": [1.54, 6.92, 3.67], "O91": [11.25, 8.61, 1.72], "O93": [5.51, 4.05, 7.17], "O95": [4.29, 2.4, 9.16], "O96": [3.23, 9.82, 7.6], "O97": [0.82, 5.73, 9.19], "O101": [4.64, 5.78, 9.83], "O102": [8.42, 8.22, 7.35], "O107": [8.28, 9.99, 8.97], "O108": [8.97, 7.33, 2.34], "O109": [9.75, 4.93, 5.73], "I110": [5.13, 7.32, 7.09]}}, {"charge": "0", "unpaired_electrons": 1, "carriers": "some trapped elsewhere in the film", "formation_energy_in_r2scan_ev": 7.99, "bonds_of_the_added_I": "Al at 2.53, Al at 3.00 Å", "atoms_with_most_spin": [{"atom": "Al14", "spin": 0.32, "from_the_added_atom_angstrom": 6.1, "bonds": "O at 1.84, O at 1.85, O at 1.86, O at 1.88 Å"}, {"atom": "Al11", "spin": 0.1, "from_the_added_atom_angstrom": 4.8, "bonds": "O at 1.73, O at 1.75, O at 1.81, O at 1.87 Å"}, {"atom": "O79", "spin": 0.1, "from_the_added_atom_angstrom": 5.6, "bonds": "Al at 1.76, Al at 1.84, Al at 1.86 Å"}], "other_minima": [{"uncorrected_energy_over_this_in_hse06_ev": 0.23, "unpaired_electrons": 1, "carriers": "some spread over the cell"}, {"uncorrected_energy_over_this_in_hse06_ev": 0.25, "unpaired_electrons": 1}], "unpaired_electrons_tried_in_either_method": [1], "starts": {"HSE06": 3, "r²SCAN": 19}, "largest_force_ev_per_angstrom": 0.014, "relaxed_positions_of_atoms_that_moved_over_0.15_angstrom": {"Al2": [4.82, 4.21, 8.78], "Al5": [2.22, 4.21, 6.74], "Al6": [8.92, 10.14, 7.36], "Al8": [7.92, 7.24, 5.97], "Al10": [0.6, 8.5, 5.98], "Al11": [1.74, 10.65, 7.85], "Al13": [0.92, 7.53, 8.83], "Al14": [2.13, 1.49, 5.38], "Al17": [8.91, 8.47, 3.7], "Al19": [3.77, 3.6, 1.94], "Al20": [2.77, 5.74, 9.5], "Al24": [8.13, 4.35, 5.13], "Al31": [0.38, 5.91, 4.76], "Al35": [10.23, 5.2, 7.39], "Al37": [6.9, 10.1, 4.72], "Al38": [2.82, 2.6, 10.14], "Al39": [3.76, 9.29, 6.05], "Al42": [7.26, 4.35, 7.65], "Al44": [0.38, 2.16, 8.14], "O46": [7.39, 8.37, 4.72], "O48": [0.23, 9.52, 4.3], "O49": [7.43, 5.61, 6.33], "O53": [8.83, 4.89, 8.45], "O59": [5.09, 10.08, 5.19], "O60": [2.6, 7.56, 9.23], "O61": [2.73, 4.65, 2.88], "O62": [2.98, 4.02, 0.37], "O63": [8.65, 7.04, 10.13], "O65": [0.7, 3.74, 7.46], "O67": [7.46, 10.76, 0.77], "O68": [3.14, 4.69, 8.13], "O71": [0.26, 8.35, -0.44], "O72": [1.97, 5.46, 5.54], "O73": [5.58, 2.65, 4.61], "O76": [6.55, 4.03, 9.32], "O79": [3.42, 1.06, 4.11], "O80": [6.97, 1.33, 8.55], "O82": [9.33, 1.02, 7.65], "O83": [3.08, 3.01, 5.83], "O84": [8.42, 10.19, 3.43], "O85": [2.29, 8.64, 5.31], "O88": [2.03, 10.39, 9.68], "O89": [9.64, 7.34, 4.97], "O90": [1.5, 6.89, 3.64], "O91": [11.22, 8.61, 1.7], "O92": [3.52, 1.83, 1.49], "O93": [5.48, 4.08, 7.16], "O94": [9.87, 11.18, 10.55], "O95": [4.24, 2.42, 9.1], "O96": [3.22, 9.74, 7.67], "O97": [0.76, 5.76, 9.19], "O101": [4.6, 5.8, 9.78], "O102": [8.38, 8.21, 7.35], "O104": [0.28, 9.81, 7.18], "O107": [8.22, 9.99, 8.96], "O108": [8.92, 7.34, 2.33], "O109": [9.71, 4.94, 5.72], "I110": [5.1, 7.36, 7.0]}}, {"charge": "−1", "unpaired_electrons": 0, "carriers": "some trapped elsewhere in the film", "lowest_of_the_charges_tried_at_fermi_levels": "above 4.54 eV", "formation_energy_in_r2scan_ev": 11.06, "correction_included_in_hse06_ev": 0.22, "bonds_of_the_added_I": "Al at 2.50, Al at 2.76 Å", "shortest_new_or_shortened_unbridged_contacts_between_the_films_cations": ["Al21–Al38 at 2.54 Å"], "trapped_pairs": [{"what": "a pair of electrons", "mainly_on": [{"atom": "Al21", "share": 0.3, "from_the_added_atom_angstrom": 6.2, "bonds": "O at 1.79, O at 1.81, O at 1.87, Al at 2.54 Å"}, {"atom": "Al38", "share": 0.3, "from_the_added_atom_angstrom": 6.9, "bonds": "O at 1.79, O at 1.81, O at 1.82, Al at 2.54 Å"}]}], "unpaired_electrons_tried_in_either_method": [0, 2], "starts": {"HSE06": 1, "r²SCAN": 44}, "largest_force_ev_per_angstrom": 0.01, "relaxed_positions_of_atoms_that_moved_over_0.15_angstrom": {"Al2": [4.62, 3.96, 9.07], "Al4": [5.24, 0.93, 8.18], "Al5": [2.17, 4.3, 6.76], "Al6": [8.94, 10.19, 7.36], "Al8": [7.99, 7.19, 5.92], "Al10": [0.61, 8.5, 6.01], "Al11": [1.66, 10.66, 7.93], "Al13": [0.97, 7.39, 8.86], "Al15": [7.34, 1.4, 6.68], "Al17": [8.93, 8.52, 3.69], "Al19": [4.0, 3.37, 2.11], "Al20": [3.68, 6.41, 8.39], "Al21": [3.06, 0.45, 2.02], "Al30": [7.94, 5.89, 2.11], "Al33": [7.68, 0.52, 2.04], "Al35": [10.07, 5.16, 7.44], "Al37": [6.92, 10.16, 4.68], "Al38": [2.98, 2.01, 10.14], "Al39": [3.59, 9.79, 5.83], "Al40": [4.96, 0.99, 4.59], "Al44": [0.4, 2.19, 8.15], "O46": [7.44, 8.41, 4.74], "O48": [0.19, 9.58, 4.3], "O49": [7.31, 5.63, 6.35], "O56": [5.53, 1.01, 6.44], "O59": [5.12, 10.11, 4.97], "O60": [2.68, 7.74, 8.9], "O62": [3.84, 3.31, 0.36], "O67": [7.47, 10.81, 0.73], "O68": [3.06, 4.83, 8.14], "O71": [0.38, 8.28, -0.42], "O73": [5.6, 2.71, 4.68], "O75": [9.35, 1.31, 2.24], "O79": [3.19, 0.46, 5.02], "O80": [6.97, 1.22, 8.41], "O84": [8.4, 10.21, 3.37], "O85": [2.25, 8.75, 5.31], "O86": [6.3, 6.41, 1.74], "O88": [2.01, 10.39, 9.66], "O89": [9.67, 7.36, 4.95], "O90": [1.53, 6.93, 3.62], "O91": [11.17, 8.65, 1.73], "O92": [3.95, 1.73, 2.93], "O93": [5.3, 4.13, 7.29], "O94": [9.89, 11.19, 10.54], "O96": [3.22, 9.99, 7.57], "O98": [4.85, 10.51, 9.55], "O100": [6.64, 0.79, 3.57], "O101": [4.82, 5.92, 9.59], "O102": [8.36, 8.17, 7.33], "O104": [0.27, 9.85, 7.15], "O107": [8.29, 9.97, 8.96], "O108": [8.93, 7.36, 2.34], "O109": [9.63, 5.03, 5.73], "I110": [5.06, 7.63, 6.7]}}]}